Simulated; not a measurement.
{"formula": "NiPdAg", "space_group": "P4/nmm", "property": "plasma frequency and Fermi velocity", "method": {"name": "r²SCAN", "program": "The DFT code and BoltzTraP2 26.3.1", "known_error": "In our tests on 28 metals, its plasma frequencies missed the measured ones by 13% in the median and were mostly too high, most of all in the magnets Fe and FeSn, at 1.7 and 2.6 times the measured."}, "notes": ["BoltzTraP2 interpolated the bands from 225 irreducible k-points. The sums over the Fermi surface are at 300 K, without spin–orbit coupling. The plasma frequency is Drude's, unscreened. All electrons are taken to have one mean free path λ, which isn't calculated. Correlations that make electrons heavier are left out.", "These are the figures of the magnetic order that is given, and can change much with that order.", "The remaining notes are on the crystal's structure and ground state.", "r²SCAN can give a metal moments that are too large, or that the real one lacks, and can choose the wrong order."], "caution": "The crystal's structure or ground state is in some doubt; see the notes after the results.", "values": {"plasma_frequency_eV": 6.19, "rms_fermi_velocity_1e5_m_per_s": 6.3, "resistivity_times_mean_free_path_1e-16_ohm_m2": 9.56, "lowest_plasma_frequency_eV": 5.86, "highest_plasma_frequency_eV": 6.34, "resistivity_times_mean_free_path_along_best_axis_1e-16_ohm_m2": 8.53, "resistivity_times_mean_free_path_along_worst_axis_1e-16_ohm_m2": 12.6, "spin_polarisation_of_current_percent": 35}, "structure": {"origin_choice": 2, "cell": {"a": 2.797, "c": 10.93}, "sites": [["Ni", "2c", 0.25, 0.25, 0.0618], ["Pd", "2c", 0.25, 0.25, 0.7858], ["Ag", "2c", 0.25, 0.25, 0.4022]], "relaxed_in": "r²SCAN", "starting_structure": "a calculated one from the Alexandria database"}, "ground_state": {"method": "r²SCAN", "program": "dft", "energy_above_hull_meV_per_atom": 51, "magnetic_order": "ferromagnetic", "kind_of_order_is_decided_in_this_method": false}, "notes_on_the_results": {"notes": ["The plasma frequency is 6.34 eV in the ab plane and 5.86 along c, with a root mean square of 6.19.", "The resistivity times λ is 8.53 × 10⁻¹⁶ Ω m² in the ab plane and 12.6 along c, with a harmonic mean of 9.56.", "The mean plasma frequency is 5.09 eV for the majority spin and 3.52 eV for the minority spin, which add in squares. In these sums the two spins have 0.15 and 0.38 states per eV and atom, with root-mean-square velocities of 9.80 and 4.23 × 10⁵ m/s. With one relaxation time, the current's spin polarisation is 35%, in favour of the majority spin.", "The remaining notes are on the crystal's structure and ground state.", "The magnetic order is undecided, since the lowest states are too close to rank with confidence."]}, "run_times": {"this_property": ["r²SCAN single point with band energies, 3 runs (6 atoms, 1,296 k-points, spin-polarised): from 13 s (bands at 98 k-points) to 19 s (bands at 320 k-points) on 16 vCPUs (AMD EPYC), summing to 49 s.", "BoltzTraP2, band interpolation and Boltzmann transport, 2 runs (6 atoms, 20 bands): 40 s (98 irreducible k-points) and 62 s (225 irreducible k-points) on 4 vCPUs (AMD EPYC).", "Together these used 20 vCPU-minutes."]}}